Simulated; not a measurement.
{"formula": "ErCoSi2", "space_group": "Cmcm", "property": "relaxed structure and formation energy", "method": {"name": "r²SCAN", "program": "our DFT code", "known_error": "On compounds of trivalent lanthanides with 4f in the core in our tests, it missed measured volumes by 1.5% and five formation enthalpies by 0.1 eV per atom on average. Its competing phases and elements may have used one too. Put on one zero, their energies agreed within 0.13 meV per atom in nine of ten, but about one magnetic run in fifty ended in another state."}, "notes": ["A learned potential took the relaxation's first steps, and DFT finished it. No distortion of lower symmetry was looked for, except any that an order of spins or orbitals brings, so the crystal may be unstable against one.", "The hull is built from a list of measured and predicted phases of these elements, in the same method. Most of those were relaxed by a learned potential and then loosely by DFT, which in a few left the potential's cell as it was.", "The states at the Fermi level are averaged over about 0.1 eV.", "A label such as Si1 counts that element's sites, in the structure's order.", "The formation energy is relative to hcp Er (taken without spin, though weak 5d moments would lower it by about 20 meV per atom), ferromagnetic fcc Co (lower in r²SCAN than its usual form) and diamond Si.", "Our list of phases has no other structure of this formula, so none was compared.", "Er is calculated as trivalent, with its 4f electrons held in the core, so their moment and levels are left out. Its PAW file is pslibrary's, regenerated with an added f projector that was set by agreement with VASP.", "Holding 4f in the core leaves false steps in formation energy from one lanthanide to the next. The energy above the hull mostly cancels these steps. r²SCAN puts the magnetic metals Cr, Fe and Co too low in energy beside many of their compounds, so one that has been made can seem unstable, most of all where that element is among its competing phases. In our tests, the formation energies of CoSb, Co₂P, Zr₂Co, HfCo₂, FeGe, FeSi and Cr₃Si lay about 0.1 to 0.2 eV per atom above measured ones, but those of Pt's alloys with Cr or Fe (CrPt₃, FePt, FePt₃ and Fe₃Pt) lay about as far below. A frozen 4f shell overstates the lanthanides' contraction. In our r²SCAN tests against measured cells, insulators' volumes were typically 2% too large with Pr or Nd and 1 to 2% too small with Dy to Tm, against 0.5% too large with Y, La or Lu."], "structure": {"cell": {"a": 3.967, "b": 16.171, "c": 3.924}, "sites": [["Er", "4c", 0, 0.109, 0.25], ["Co", "4c", 0, 0.3218, 0.25], ["Si", "4c", 0, 0.4574, 0.25], ["Si", "4c", 0, 0.7501, 0.25]], "relaxed_in": "r²SCAN", "before_relaxation": {"source": "a calculated one from the Materials Project", "space_group": "Cmcm", "cell": {"a": 3.97, "b": 16.183, "c": 3.918}, "sites": [["Er", "4c", 0, 0.1089, 0.25], ["Co", "4c", 0, 0.3217, 0.25], ["Si", "4c", 0, 0.4572, 0.25], ["Si", "4c", 0, 0.7498, 0.25]]}}, "values": {"formation_energy_eV_per_atom": -0.755, "energy_above_hull_meV_per_atom": 2, "band_gap_eV": 0.0, "states_at_fermi_level_per_eV_per_atom": 0.43, "unenhanced_sommerfeld_coefficient_mJ_per_K2_per_mol_of_atoms": 1.02, "density_g_per_cm3": 7.45, "volume_Å3_per_atom": 15.73, "magnetic_order_without_4f_moments": "none", "dimensions_of_bonding": 3, "is_polar": false, "nearest_neighbours_Å": {"Co–Si": 2.19, "Er–Si": 2.99}, "neighbours": {"Er": "10 Si at 2.99 to 3.15 Å and 4 Co at 3.01 Å", "Co": "5 Si (1 at 2.19, 2 at 2.28 and 2 at 2.30 Å) and 4 Er at 3.01 Å", "Si1": "1 Co at 2.19 Å, 2 Si at 2.40 Å and 6 Er (4 at 2.99 and 2 at 3.15 Å)", "Si2": "4 Co (2 at 2.28 and 2 at 2.30 Å), 4 Si at 2.79 Å and 4 Er (2 at 3.01 and 2 at 3.02 Å)"}, "shortest_distances_of_other_pairs_Å": {"Co–Co": 3.63, "Er–Er": 3.92}, "lowest_mixture_of_other_formulas": [{"formula": "Er2Co3Si5", "space_group": "C2/c", "share_of_atoms": 0.833, "formation_energy_eV_per_atom": -0.729, "structure_is_by_analogy": true}, {"formula": "ErSi", "space_group": "Pnma", "share_of_atoms": 0.167, "formation_energy_eV_per_atom": -0.902, "structure_is_from": "the Materials Project"}], "energy_above_that_mixture_meV_per_atom": 2}, "measured": ["The measured magnetic order of its Er atoms is antiferromagnetic, by magnetic measurements (quoted by Duraj et al., Acta Physica Polonica A, 2014). The calculation holds the 4f electrons of Er in the core, and so leaves out their moments.", "A real order can be non-collinear, or repeat over a longer distance than any of the few arrangements that are calculated."], "notes_on_the_results": {"notes": ["The relaxed crystal is itself among the listed phases, one from the Materials Project, and the Materials Project or the COD lists a sample in its space group.", "No lower state came from starting with parallel or opposed spins."]}, "run_times": {"relaxation_and_ground_state": ["The learned potential PET-OMat, first guess at the structure, which DFT may not use (8 atoms): 6 s on 4 vCPUs (AMD EPYC).", "Our DFT code, r²SCAN single point, 10 runs (8 atoms): from 8 s (270 k-points, light settings) to 24 s (270 k-points, spin-polarised, light settings) on 4 vCPUs (AMD EPYC), summing to 2.4 min.", "Our DFT code, r²SCAN single point, 4 runs (16 atoms, spin-polarised, light settings): from 11 s (160 k-points) to 24 s (192 k-points) on 16 vCPUs (AMD EPYC), summing to 69 s.", "Our DFT code, r²SCAN relaxation (8 atoms, 320 k-points, 5 steps): 8 s on 16 vCPUs (AMD EPYC).", "Our DFT code, r²SCAN single point with band energies (8 atoms, 384 k-points, bands at 286 k-points): 9 s on 16 vCPUs (AMD EPYC).", "Together these used 33 vCPU-minutes."]}}